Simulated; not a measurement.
{"what": "The least recoil energy that knocks Ti off a surface, as in sputtering and in the ion step of plasma atomic layer etching", "surface": "bare TiN(100), then modified (added O: 6 in the cell, or 8.4 per nm²)", "kick": "It's given to the Ti atom, along the outward normal.", "series": "Other records change the material, its ending, the modifier, its coverage, the kicked atoms or the angle.", "method": "Born–Oppenheimer molecular dynamics in plane-wave PAW DFT, with r²SCAN in VASP, a cutoff of 400 eV and no dipole correction. It has a shifted 2×2 mesh, Gaussian smearing of 0.2 eV, whose free energy it follows, and the PAW files N, O and Ti_pv.", "search": "The kicked atoms are given one common velocity, and the rest start still, at 0 K. Velocity Verlet moves them on VASP's forces, with no thermostat and a time step that keeps each move under about 0.1 Å. As bonds stretch, the electrons are solved again from spin-polarised starts, and a lower state is taken. A trial near the threshold then goes back to about where that state became the lower. The energy that it still gains is added to the outward motion of the kicked atoms and their ligands. A trial ends once the leading atom has turned back, or has come clear, with whatever it carries, by 2.5 Å more than the covalent radii's sum and at least 4 Å, or by 0.8 Å less once it's over the whole slab and pulled by under 0.2 eV/Å. One that does neither in 1.6 ps or 700 steps, or that nears the slab's next image, counts as not leaving. One that is clear counts as leaving if it has energy to spare. That is its kinetic energy along the normal, less the binding that remains and the numerical drift of the total energy, of which a hot molecule, or one with atoms that weren't kicked, is charged only its rise's share. The binding comes from the slab and the fragment calculated apart, each neutral and as it stands. Kicks are tried until one that takes it off and one that doesn't lie within 6%. That assumes that a stronger kick never does less, which can fail where the atom runs into others or can take them with it. Where that seemed likely, a weaker kick was tried too.", "limits": "This is one site and one direction, and counts only the first flight. What leaves is taken to be neutral, and the electrons stay in their lowest state that was found. Their total spin is free to change, which a real flight may be too quick for, and would then cost more. There are no vibrations, which would spread the threshold, and no spin–orbit coupling, which would lower it for a heavy open-shell atom. It isn't the ion energy at which sputtering begins, since an ion passes on only part of its energy, and that has to be turned outwards.", "check_against_measurements": "Three thresholds in r²SCAN were checked against electron-beam damage. A threshold's largest part is the energy to free an atom, which was checked by 24 elements' cohesive energies, without zero-point or spin–orbit terms. In r²SCAN those are a mean of 0.36 eV (6%) off, and the differences between elements 0.51 eV (25%), of which 94% have the right sign. The three thresholds meet the marks that were set beforehand, and those differences miss theirs, of 20%. Neither check has a surface of this sort, so it's unchecked.", "slab": "Ti₃₂N₃₂O₆, over 71 Å². The slab was cut from the bulk crystal, with 4 atomic layers. The lowest 2 are held at the bulk's places. The modified layer is the lowest, in r²SCAN+rVV10 in our DFT code, of those that learned potentials proposed after 6,167 trial structures. A plasma leaves a layer that is less ordered, and often thicker. Its lattice is r²SCAN+rVV10's, from our DFT code. Its free atoms were relaxed in r²SCAN in VASP, to a largest force of 0.03 eV/Å.", "threshold_in_r²SCAN": {"eV": 19.1, "between_eV": [18.3, 19.31], "found": "where the spare energy vanishes, by interpolation", "the_Ti_leaves_just_above_it_as": "Ti", "ratio_to_the_frozen_removal_energy": 1.04}, "the_kicked_atoms": {"about": "In r²SCAN, before the kick. Bonds are judged by distance, up to 1.25 times the covalent radii's sum, but none is counted between a compound's cations, and only one for an H on a non-metal. Bader's charges scatter by about 0.1 e between like atoms.", "kicked_mass_Da": 47.9, "depth_of_the_Ti_under_the_highest_atom_Å": 0.25, "bonds_to_the_rest_Å": {"Ti–N": [1.92], "Ti–O": [1.89, 1.89, 1.98, 1.98]}, "Bader_charges_e": {"the_kicked_Ti": 2.17, "mean_of_the_atoms_that_hold_it": {"N": -1.44, "O": -1.06}}}, "frozen_removal_energy": {"about": "The energy to take the kicked atoms far away with every atom frozen, theirs and the slab's, as single points on the r²SCAN structure. The slab and the free atoms are each neutral, and each the lowest that a few starting spins led to. The other methods start from r²SCAN's electronic states, and only rVV10 has long-range dispersion. Nothing relaxes, so it's more than a desorption energy.", "eV": {"r²SCAN": 18.31, "r²SCAN+rVV10": 18.56, "PBEsol": 18.89, "RPBE": 16.86}, "the_methods": "agree that it costs energy", "spread_eV": 2.03, "spread_%_of_r²SCAN's": 11.1, "moments_in_r²SCAN_μB": {"free Ti": 4, "the slab that is left": 0.07}, "note": "That is r²SCAN's lowest state of the free atom, but the real one's has 2 unpaired electrons, by ASE's table."}, "trials_in_r²SCAN": [{"kick_eV": 18.3, "outcome": "Ti comes clear, but would fall back", "after_fs": 172, "steps_calculated": 77, "highest_rise_Å": 5.19, "kinetic_energy_along_the_normal_eV": 0.28, "binding_that_remains_eV": 0.8, "spare_eV": -0.74, "drift_of_the_total_energy_%_of_the_kick": 1.2}, {"kick_eV": 19.31, "outcome": "Ti leaves", "after_fs": 130, "steps_calculated": 64, "highest_rise_Å": 5.34, "kinetic_energy_along_the_normal_eV": 1.27, "binding_that_remains_eV": 1.04, "spare_eV": 0.2, "gained_by_changes_of_spin_state_eV": 0.02, "drift_of_the_total_energy_%_of_the_kick": 0.1}, {"kick_eV": 25.94, "outcome": "Ti leaves", "after_fs": 72, "steps_calculated": 58, "highest_rise_Å": 5.19, "kinetic_energy_along_the_normal_eV": 8.27, "binding_that_remains_eV": 0.84, "spare_eV": 7.33, "gained_by_changes_of_spin_state_eV": 0.02, "drift_of_the_total_energy_%_of_the_kick": 0.4}], "the_slowest_flight_that_left": {"about": "In r²SCAN, after the kick of 19.31 eV. The rise, the kinetic energy and the pull are along the normal, for the centre of mass of the kicked atoms with any ligands that hung on them, less any that have broken away. Their moment is that within the PAW spheres, which hold only part of it.", "columns": ["fs", "rise_Å", "kinetic_energy_eV", "the_cell's_potential_energy_eV", "pull_back_eV_per_Å", "moment_μB"], "rows": [[6.19, 0.54, 17.78, 1.51, 4.58, 0.0], [12.76, 1.08, 15.25, 3.73, 5.99, 0.83], [18.77, 1.52, 11.87, 6.42, 8.16, 1.18], [27.25, 2.05, 7.92, 9.65, 6.88, 1.73], [37.78, 2.58, 5.13, 11.6, 3.59, 2.02], [48.25, 3.02, 3.91, 12.75, 2.36, 2.14], [62.88, 3.56, 2.72, 14.17, 1.99, 2.17], [79.63, 4.07, 2.03, 14.99, 0.84, 2.3], [96.47, 4.52, 1.66, 15.32, 0.74, 2.32], [116.12, 5.01, 1.41, 15.33, 0.42, 2.39]], "hardest_pull_eV_per_Å": 8.3, "at_a_rise_of_Å": 1.43, "as_Ti_comes_clear": {"angle_from_the_normal_deg": 7, "kinetic_energy_of_its_sideways_motion_eV": 0.02, "kinetic_energy_of_the_slab_eV": 2.03, "largest_move_of_an_atom_of_the_slab_Å": 1.1}}, "least_energy_of_a_particle_that_could_give_the_kick": {"about": "By the kinematics of one elastic head-on collision, from the r²SCAN threshold. They hold only for one direct hit from behind the atom, as by an electron that has crossed a thin foil, and aren't thresholds for a plasma's ions.", "an_ion_eV": {"He": 67.0, "Ne": 22.9, "Ar": 19.3, "Kr": 20.6, "Xe": 24.4}, "an_electron_keV": 318.0}, "tests_of_the_method": {"The frozen removal energy in r²SCAN on a shifted 4×4 mesh": {"eV": 18.46, "difference_eV": 0.15, "difference_%": 0.8}}, "structure": {"about": "In Å, with atoms counted from 0.", "cell": [[8.449, 0.0, 0.0], [0.0, 8.449, 0.0], [0.0, 0.0, 22.4]], "symbols": ["Ti", "Ti", "Ti", "Ti", "Ti", "Ti", "Ti", "Ti", "N", "N", "N", "N", "N", "N", "N", "N", "Ti", "Ti", "Ti", "Ti", "Ti", "Ti", "Ti", "Ti", "N", "N", "N", "N", "N", "N", "N", "N", "Ti", "Ti", "Ti", "Ti", "Ti", "Ti", "Ti", "Ti", "N", "N", "N", "N", "N", "N", "N", "N", "Ti", "Ti", "Ti", "Ti", "Ti", "Ti", "Ti", "Ti", "N", "N", "N", "N", "N", "N", "N", "N", "O", "O", "O", "O", "O", "O"], "positions": [[2.112, 4.224, 2.0], [4.224, 6.336, 2.0], [2.112, 0.0, 2.0], [4.224, 2.112, 2.0], [6.336, 4.224, 2.0], [0.0, 6.336, 2.0], [6.336, 0.0, 2.0], [0.0, 2.112, 2.0], [4.224, 4.224, 2.0], [6.336, 6.336, 2.0], [4.224, 0.0, 2.0], [6.336, 2.112, 2.0], [0.0, 4.224, 2.0], [2.112, 6.336, 2.0], [0.0, 0.0, 2.0], [2.112, 2.112, 2.0], [4.224, 4.224, 4.112], [6.336, 6.336, 4.112], [4.224, 0.0, 4.112], [6.336, 2.112, 4.112], [0.0, 4.224, 4.112], [2.112, 6.336, 4.112], [0.0, 0.0, 4.112], [2.112, 2.112, 4.112], [6.336, 4.224, 4.112], [0.0, 6.336, 4.112], [6.336, 0.0, 4.112], [0.0, 2.112, 4.112], [2.112, 4.224, 4.112], [4.224, 6.336, 4.112], [2.112, 0.0, 4.112], [4.224, 2.112, 4.112], [6.342, 4.23, 6.365], [-0.084, 6.25, 6.263], [6.262, 0.001, 6.329], [0.015, 2.183, 6.303], [2.113, 4.151, 6.331], [4.295, 6.351, 6.303], [2.189, 0.076, 6.344], [4.221, 2.11, 6.433], [-0.002, 4.215, 6.2], [2.112, 6.328, 6.272], [-0.008, -0.002, 6.271], [2.129, 2.116, 6.206], [4.233, 4.225, 6.263], [6.329, 6.334, 6.199], [4.228, 0.018, 6.206], [6.336, 2.12, 6.263], [1.165, 3.085, 9.433], [2.097, 6.379, 8.232], [0.041, -0.018, 8.23], [4.029, 1.916, 10.24], [4.227, 4.294, 8.689], [7.395, 5.282, 9.441], [5.197, -0.947, 9.434], [6.405, 2.111, 8.686], [2.196, 4.292, 8.3], [4.123, 6.295, 8.347], [1.959, -0.153, 8.223], [4.311, 2.202, 8.364], [6.285, 4.171, 8.325], [0.058, 6.392, 8.34], [6.402, 0.081, 8.298], [-0.043, 2.007, 8.347], [6.325, 6.415, 10.385], [2.162, 2.041, 10.486], [0.077, 4.21, 10.385], [4.124, 3.892, 10.392], [6.002, 2.004, 10.39], [4.145, 0.048, 10.482]], "held_atoms": [0, 1, 2, 3, 4, 5, 6, 7, 8, 9, 10, 11, 12, 13, 14, 15, 16, 17, 18, 19, 20, 21, 22, 23, 24, 25, 26, 27, 28, 29, 30, 31], "kicked_atoms": [51], "direction_of_the_kick": [0, 0, 1], "moves_of_over_0.2_Å_by_the_end_of_the_trial_at_19.31_eV": {"Ti 32": [-0.07, -0.07, 0.35], "Ti 34": [-0.02, 0.06, 0.38], "Ti 35": [-0.01, 0.01, 0.42], "Ti 36": [0.07, -0.02, 0.38], "Ti 37": [0.01, -0.01, 0.42], "Ti 38": [-0.04, -0.04, 0.27], "Ti 39": [0.01, 0.01, 0.68], "N 41": [0.02, -0.04, 0.27], "N 42": [-0.04, 0.02, 0.27], "N 43": [0.02, 0.0, 0.21], "N 46": [0.0, 0.02, 0.21], "Ti 48": [-0.09, -0.04, 0.62], "Ti 49": [-0.06, -0.04, 0.33], "Ti 50": [-0.04, -0.06, 0.33], "Ti 51": [-0.12, -0.11, 5.34], "Ti 52": [-0.01, 0.11, 0.44], "Ti 53": [0.09, 0.09, 0.2], "Ti 54": [-0.03, -0.09, 0.62], "Ti 55": [0.11, -0.01, 0.45], "N 56": [0.06, -0.02, 0.28], "N 57": [0.0, 0.15, 0.23], "N 58": [-0.03, -0.03, 0.23], "N 59": [0.18, 0.17, 0.42], "N 60": [0.02, 0.02, 0.27], "N 62": [-0.02, 0.05, 0.29], "N 63": [0.15, 0.0, 0.23], "O 64": [0.36, 0.13, 0.27], "O 65": [-0.58, 0.06, 0.92], "O 66": [0.13, 0.35, 0.27], "O 67": [-0.18, 0.87, 0.43], "O 68": [0.86, -0.17, 0.44], "O 69": [0.08, -0.58, 0.93]}}, "run_times": ["r²SCAN relaxation in VASP (70 atoms): 917 s on 32 vCPUs (AMD EPYC).", "single point in VASP (r²SCAN), 7 runs (69 to 70 atoms): 142 to 2,118 s each on 32 vCPUs (AMD EPYC).", "single points of a free atom or molecule in VASP, in several spin states (r²SCAN) (1 atoms): 1,972 s on 16 vCPUs (AMD EPYC).", "a leg of a r²SCAN trajectory in VASP, 12 runs (70 atoms): 2,871 to 11,609 s each on 32 vCPUs (AMD EPYC, Intel Xeon).", "single points in VASP (r²SCAN, r²SCAN+rVV10, PBEsol, RPBE), 2 runs (69 to 70 atoms): 267 to 1,172 s each on 32 vCPUs (AMD EPYC, Intel Xeon).", "single points of a free atom or molecule in VASP, in several spin states (r²SCAN, r²SCAN+rVV10, PBEsol, RPBE) (1 atoms): 1,097 s on 16 vCPUs (AMD EPYC).", "r²SCAN single point in VASP, with Bader's charges by critic2 (70 atoms): 158 s on 32 vCPUs (AMD EPYC)."]}